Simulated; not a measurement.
{"formula": "NiP2O7", "space_group": "C2", "property": "band gap", "method": {"name": "HSE06, without phonons or spin–orbit coupling", "program": "dft", "known_error": "In our tests on 44 magnetic insulators of 3d metals, HSE06 missed the measured gap, mostly an edge of absorption, by 0.7 eV on average, and was usually too wide."}, "notes": ["Whether the gap is direct is judged in the zone of the magnetic cell, which is twice as large as the crystal's primitive cell and folds its bands.", "HSE06 can hold up moments and open a false gap in a compound that is really a metal, as many with one d electron or a mixed valence are.", "The remaining notes are on the crystal's structure and ground state.", "r²SCAN+U can choose the wrong magnetic order, or give one to a crystal that really has none."], "caution": "The crystal's structure or ground state is in some doubt; see the notes after the results.", "values": {"band_gap_eV": 1.35, "gap_type": "indirect, but nearly direct", "least_direct_gap_eV": 1.37, "sizes_of_the_largest_moments_within_atomic_spheres_μB": {"Ni": 1.78, "O": 0.29}}, "structure": {"cell": {"a": 6.636, "b": 7.929, "c": 4.544, "beta": 102.14}, "sites": [["Ni", "2a", 0, 0, 0], ["P", "4c", 0.201, 0.645, 0.4151], ["O", "2b", 0, 0.5654, 0.5], ["O", "4c", 0.1492, 0.8121, 0.2579], ["O", "4c", 0.1411, 0.1715, 0.2952], ["O", "4c", 0.2336, 0.015, 0.7917]], "relaxed_in": "r²SCAN+U (U = 2.4 eV on Ni)", "starting_structure": "a calculated one from the Alexandria database"}, "ground_state": {"method": "r²SCAN+U", "program": "dft", "energy_above_hull_meV_per_atom": 226, "band_gap_eV": 0.35, "magnetic_order": "antiferromagnetic"}, "notes_on_the_results": {"notes": ["The remaining notes are on the crystal's structure and ground state.", "Another structure of this formula, one from the Materials Project in space group P2_1, lies 33 meV per atom below the crystal.", "Against the structure on which the magnetic orders were first compared, the lowest one's relaxation strains the crystal by up to 1.8% and shifts atoms by up to 0.09 Å."]}, "run_times": {"this_property": ["HSE06 single point with band energies (20 atoms, 30 k-points, bands at 6 k-points, spin-polarised): 70 s on 16 vCPUs (Intel Xeon)."]}}